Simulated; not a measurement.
{"formula": "Mg3Zn4Ga4", "space_group": "Immm", "property": "Bader charges", "method": {"name": "r²SCAN, with Bader's analysis of the density", "program": "our DFT code", "known_error": "In our tests on over 100 crystals, our DFT code's and VASP's mean charges of an element differed by 0.01 e in the median, and by about 0.3 e at most, in perchlorates, where our DFT code's match a calculation with all the electrons."}, "notes": ["Sites are numbered by element in the order of the structure's list, and are given only where an element's atoms differ by 0.05 e or more.", "A Bader charge is not an oxidation state: in a salt it's usually smaller, and in an alloy it also counts how the atoms share the space.", "Our own script averages the atoms' charges, and gives any maximum of the density on a bond between two like atoms of a non-metal or metalloid to those atoms.", "Electrons between the atoms, as in an electride, count as an atom's unless the density has a maximum there."], "structure": {"cell": {"a": 3.364, "b": 4.264, "c": 26.56}, "sites": [["Mg", "2a", 0, 0, 0], ["Mg", "4j", 0.5, 0, 0.3605], ["Zn", "4i", 0, 0, 0.2611], ["Zn", "4j", 0.5, 0, 0.0927], ["Ga", "4i", 0, 0, 0.4529], ["Ga", "4j", 0.5, 0, 0.185]], "relaxed_in": "r²SCAN", "starting_structure": "a calculated one from the Alexandria database"}, "values": {"mean_charges_e": {"Mg": 1.58, "Zn": -0.35, "Ga": -0.84}, "charges_of_unlike_sites_e": {"Zn1": -0.08, "Zn2": -0.62, "Ga1": -0.89, "Ga2": -0.79}, "mean_basin_volumes_Å3": {"Mg": 6.7, "Zn": 18.9, "Ga": 23.7}}, "ground_state": {"method": "r²SCAN", "program": "our DFT code", "energy_above_hull_meV_per_atom": 54, "magnetic_order": "none"}, "run_times": {"this_property": ["Our DFT code, r²SCAN single point with Bader charges (11 atoms, 480 k-points): 50 s on 4 vCPUs (AMD EPYC)."]}}